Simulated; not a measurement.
{"formula": "CoMn2TiO6", "space_group": "R3", "property": "refractive index and optical absorption", "method": {"name": "r²SCAN+U by independent particles, moved to HSE06's gap, without excitons, local fields, phonons or spin–orbit coupling", "program": "dft", "known_error": "We have no test on magnets, and in our tests on 54 other crystals with direct gaps over 1.2 eV, it missed the refractive index measured below the gap by 3% on average."}, "notes": ["In a magnet one shift for all transitions is crude, and those within an ion's own shell, which colour many such crystals, are missing.", "The onsets share the error of HSE06's gap. In our tests on 44 magnetic insulators of 3d metals, HSE06 missed the measured gap, mostly an edge of absorption, by 0.7 eV on average, and was usually too wide.", "Coordinates of k are in the reciprocal axes of the conventional cell.", "The remaining notes are on the crystal's structure and ground state.", "In our tests on oxides, the gap in r²SCAN with a U missed measured ones by 0.5 eV on average, and was about as often too wide as too narrow.", "r²SCAN+U can choose the wrong magnetic order, or give one to a crystal that really has none."], "structure": {"cell": {"a": 5.05, "c": 14.022}, "sites": [["Co", "3a", 0, 0, 0], ["Mn", "3a", 0, 0, 0.2069], ["Mn", "3a", 0, 0, 0.7183], ["Ti", "3a", 0, 0, 0.5129], ["O", "9b", 0.0223, 0.3775, 0.7852], ["O", "9b", 0.0382, 0.6936, 0.2741]], "relaxed_in": "r²SCAN+U (U = 2.3 eV on Co, 1.7 eV on Mn and 1.4 eV on Ti)", "starting_structure": "a calculated one from the Alexandria database"}, "values": {"refractive_index_at_long_wavelengths": 2.64, "electronic_permittivity": 6.95, "refractive_index_at_589_nm": 3.15, "refractive_index_at_589_nm_by_polarisation": {"across c": 3.21, "along c": 3.09}, "birefringence_at_long_wavelengths": 0.096, "birefringence_at_589_nm": 0.124, "abbe_number": null, "onset_of_direct_absorption_at_1_per_μm_eV": 1.84, "onset_above_band_gap_eV": 0.1, "onset_of_direct_absorption_at_10_per_μm_eV": 1.92, "direct_absorption_at_589_nm_per_μm": 25, "efficiency_of_an_ideal_solar_cell_0.5_μm_thick_by_direct_absorption_percent": 24.4}, "ground_state": {"method": "r²SCAN+U", "program": "dft", "energy_above_hull_meV_per_atom": 38, "magnetic_order": "ferrimagnetic"}, "notes_on_the_results": {"notes": ["Every transition is moved up by 0.84 eV, which makes the least direct gap 1.84 eV, as in HSE06. The band gap in HSE06 is 1.73 eV, and without phonons nothing is absorbed between the two.", "The transition across r²SCAN+U's least direct gap, at the zone-boundary point k = (0.5, 0, 0.5), is weak: its Kane energy 2|p|²/m is 0.17 eV, as a mean over polarisations (0.22 across c and 0.08 along c). No transition at that point up to 3.0 eV higher has a mean Kane energy of 1 eV. But absorption is strong just above that gap, so the transition across the least direct gap doesn't describe the edge.", "Up to 9 eV, the mean ε₂, smoothed by 0.1 eV, has peaks of 7.5 at 2.5 eV, 2.8 at 3.3 eV, 5.4 at 5.2 eV and 5.5 at 7.8 eV.", "Light of 589 nm lies above the direct gap, so the index there is the real part of a complex one, which we haven't tested and which can change fast with the wavelength. The mean index doesn't rise from 656 nm to 486, where it is 3.70 and 2.65, so it has no Abbe number.", "Sunlight (AM1.5G) offers 21.5 mA/cm² above the band gap of 1.73 eV, of which a film 500 nm thick on a mirror, with no reflection at its front, absorbs 18.5 by direct transitions. With only the radiative loss of a perfect absorber with that gap, a film's efficiency would be 24.4%."]}, "run_times": {"this_property": ["HSE06 single point (10 atoms, 4×4×4 k-mesh, spin-polarised): 16 s on 16 vCPUs (AMD EPYC).", "r²SCAN+U single point with independent-particle optics (10 atoms, 432 k-points, 96 bands, k·p interpolation between the k-points, spin-polarised): 40 s on 16 vCPUs (AMD EPYC).", "r²SCAN+U single point with independent-particle optics (10 atoms, 432 k-points, 1 k-point for the optics, 33 empty bands, spin-polarised): 34 s on 16 vCPUs (AMD EPYC).", "Together these used 24 vCPU-minutes."]}}